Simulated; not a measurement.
{"formula": "Sr2Mg3GaSn4", "space_group": "P-4m2", "property": "orbital make-up of the electronic states", "method": {"name": "r²SCAN, with Löwdin's projections of the states", "program": "our DFT code", "known_error": "In our tests on 61 crystals, our DFT code and VASP agreed within 0.05 eV on a centre and 1 point on a share nine times in ten, but another choice of orbitals often changes a share by 10 to 60% of itself, and typically moves a centre by 0.1 eV, or by 0.3 for an early metal's d and 0.7 for a metal's p."}, "notes": ["Our DFT code projects the states on free atoms' orbitals, made orthogonal by Löwdin's method, and our own script averages over energy, so counts and shares are approximate.", "A shell's centre is the mean energy of the middle 80% of its filled states, over all its element's atoms, and its marks are the means around their 10% and 90% points. Its count includes its share of the bonds, so a formally empty shell has one too.", "Energies are from the Fermi level, and states are counted down to −17 eV. A shell may have gaps between its marks, so its centre is a mean and needn't be a level. Weight in a distant band can pull a mark far out, and the centre too.", "Densities of states are of both spins, and are converged to about 5%, except beside narrow peaks and in dips. Those at the Fermi level are averaged over about 0.1 eV, so beside a steep edge they take in its tail.", "The rest of the states lies in shells that aren't named, such as most elements' outer s, or in no orbital, as between the atoms. Most metals' empty p shells aren't projected on, so their neighbours' counts and shares take in part of that weight.", "The empty d shell of Sr is projected on for the shares, and not for the counts.", "The d shell of Sr is wide enough to take in part of the neighbours' states, so its weight at the Fermi level can be too high.", "These states are calculated without spin–orbit coupling, which would split Sn 5p."], "structure": {"cell": {"a": 4.847, "c": 11.763}, "sites": [["Sr", "2g", 0, 0.5, 0.2517], ["Mg", "1a", 0, 0, 0], ["Mg", "2g", 0, 0.5, 0.6336], ["Ga", "1b", 0.5, 0.5, 0], ["Sn", "1c", 0.5, 0.5, 0.5], ["Sn", "1d", 0, 0, 0.5], ["Sn", "2g", 0, 0.5, 0.8686]], "relaxed_in": "r²SCAN", "starting_structure": "a calculated one from the Alexandria database"}, "values": {"filled_shells": {"Ga 4s": {"electrons_per_atom": 1.3, "centre_eV": -6.3, "lower_mark_eV": -9.3, "upper_mark_eV": -1.5}, "Ga 4p": {"electrons_per_atom": 2.2, "centre_eV": -3.68, "lower_mark_eV": -8.0, "upper_mark_eV": -1.3}, "Sn 5s": {"electrons_per_atom": 1.6, "centre_eV": -7.46, "lower_mark_eV": -9.3, "upper_mark_eV": -3.3}, "Sn 5p": {"electrons_per_atom": 3.7, "centre_eV": -2.43, "lower_mark_eV": -5.3, "upper_mark_eV": -0.7}}, "states_at_the_fermi_level_per_eV_per_atom": 0.21, "mean_states_per_eV_per_atom_in_ranges_from_the_fermi_level": {"−1.5 to 0 eV": 0.37, "−0.3 to 0 eV": 0.3, "0 to 0.3 eV": 0.17, "0 to 1.5 eV": 0.36}, "shares_at_the_fermi_level_percent": {"Sn 5p": 51, "Sr 4d": 10, "Ga 4s": 10, "Sn 5s": 10, "Ga 4p": 6, "the rest": 12}, "states_at_the_fermi_level_per_eV_per_atom_of_its_element": {"Sr 4d": 0.11, "Ga 4s": 0.21, "Ga 4p": 0.13, "Sn 5s": 0.051, "Sn 5p": 0.27}}, "ground_state": {"method": "r²SCAN", "program": "our DFT code", "energy_above_hull_meV_per_atom": 71, "magnetic_order": "none"}, "notes_on_the_results": {"notes": ["Within 1.5 eV of the Fermi level the density of states, per eV and atom and averaged over about 0.1 eV, is highest (0.61) at +1.20 eV. Within 1.5 eV of the Fermi level it is lowest (0.17) at +0.20 eV."]}, "run_times": {"this_property": ["Our DFT code, r²SCAN single point with density of states, 2 runs (10 atoms, 192 k-points, 1,176-point k-mesh for the density of states): 29 to 34 s each on 16 vCPUs (AMD EPYC).", "Of these, the runs added for the analysis of the shells (methods run: r²SCAN) used 9.1 vCPU-minutes.", "Of these, the runs added for the analysis of the Fermi level (methods run: r²SCAN) used 7.7 vCPU-minutes.", "A calculation may also rest on runs that weren't added for it."]}}